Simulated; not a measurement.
{"subject": "Diffusion of one Fe adatom on monolayer WSe₂", "series": ["Adatoms on monolayer WSe₂, in which the adatom changes", "Fe adatoms on free-standing monolayers, in which the monolayer changes"], "substrate": "The cell has W₁₆Se₃₂ and one adatom, in 13.20 × 13.20 Å at 60°, and is 18.8 Å high. The sheet is free-standing, with no atom held, and its unstrained r²SCAN+rVV10 lattice constant is 3.299 Å. The clean slab was relaxed in each semilocal method, also from one random shake, which found nothing lower by over 0.02 eV.", "method": {"r²SCAN+rVV10": "Plane-wave PAW in the DFT code, with a cutoff of 510 eV (the middle of a smooth one), 2 × 2 k-points centred on Γ, Gaussian smearing of 0.01 eV extrapolated to zero, and a dipole correction. Spin is collinear, with a free moment. Each site and saddle is converged to 0.03 eV/Å on DFT's own forces, and each saddle's DFT curvature along its path is negative or nearly zero, unless a doubt says otherwise. Forces had an SCF tolerance of 1e-6 eV an atom, which is looser than the default. Each energy had the default, and the program's search for lower electronic states. Its search took in a site that another search had found, and that proved lower in this method.", "rev-vdW-DF2": "Converged in the same way at its own lattice constant (+0.2%), with a cutoff of 420 eV. It had a search of its own, from r²SCAN+rVV10's paths. Its search took in a site that another search had found, and that proved lower in this method.", "PBEsol": "Converged in the same way at its own lattice constant (-0.9%), with a cutoff of 420 eV. It had a search of its own, from r²SCAN+rVV10's paths. Its search took in a site that another search had found, and that proved lower in this method.", "HSE06+D3(BJ)": "Single points on r²SCAN+rVV10's structures, at 420 eV, with the search for lower electronic states. D3 has its published weights, under which its coefficients can jump along a path, so the barriers are HSE06's without it. Only each route's highest saddle was repeated.", "search": "The learned potential PET-OMat-S v1.0.0, corrected to this case's 25 r²SCAN+rVV10 points, proposed the structures. From 6 unlike places it found 5 sites and traced 6 paths between sites. Exchange with the surface's atoms isn't covered. Every energy here is DFT's, but which sites a saddle joins, and the stability of each point in other directions, rest on that corrected potential.", "left_out": "The energies have no zero-point or thermal part, and no spin–orbit coupling. The cell is neutral, and the surface has no defects but those named."}, "known_errors": ["Against 87 measured barriers on flat faces, mostly of metals, r²SCAN+rVV10's median error is 26% (0.08 eV), more often too high than too low, which misses our mark of 20%. Between cases that share an adatom or a substrate and differ by over 0.1 eV, it has the right order in 169 of 186 pairs, with a mean error of 47% of the mean difference. The measurements have errors too, and those of different laboratories sometimes differ severalfold. Only 9 of them aren't on metals (Ge(001), Si(001), TiO2(110), graphene), and there the median error is 31% (0.09 eV), or 26% in PBEsol.", "Against 26 measured adsorption energies of metal atoms, nearly all on metals, r²SCAN+rVV10's median error is 26% (0.53 eV; always guessing the measured median gives 15%), and it binds too strongly in 21. That misses our mark of 10%.", "A harder search from other starts, begun on another potential, was made for 10 random cases of this sort. It changed 1 of 8 barriers by over 0.03 eV (+0.03 eV), and 1 more had a value in only one of the searches. Rearranged structures are only met by chance, and it met one over 0.1 eV below the usual search's lowest in none of those cases. In one its lowest site was 0.4 eV (15%) higher.", "In 5 random cases on sheets, a wider cell changed barriers by a mean of 0.01 eV (2% of their mean size) and at most 0.02 eV, and adsorption energies by a mean of 0.03 eV (1% of their mean size) and at most 0.08 eV. In 1 case the larger cell gave no barrier."], "meanings": "An adsorption energy is from the clean slab and the free atom, and is negative where the atom binds. A barrier for hopping is the highest saddle on the lowest route that was found from the adatom's lowest site to a copy of it, less that site's energy. A structure counts as rearranged, and not as a site, if an atom of the slab has left its place, or if the adatom lies over 2 Å below where it would touch the slab from above (by covalent radii).", "doubts": ["Some of these results are doubtful; see the notes after them."], "energies_eV": {"barrier for hopping, in the easiest direction": {"r²SCAN+rVV10": 0.474, "rev-vdW-DF2": 0.788, "PBEsol": 0.868}, "adsorption energy": {"r²SCAN+rVV10": -1.277, "rev-vdW-DF2": -1.544, "PBEsol": -2.126}}, "not_found": ["HSE06 has no barrier for hopping in the easiest direction, as it puts the saddle's structure 0.154 eV below the site's."], "agreement_between_methods": ["The barrier for hopping spans 0.394 eV among these 3 methods, or 55% of their mean size.", "The adsorption energy spans 1.635 eV among these 4 methods, or 120% of their mean size.", "They agree on the sign of each energy that more than one of them gives."], "rates_per_second": {"about": "At 25, 100, 250 and 400 °C, for crossing one copy of that saddle from the site that its barrier counts from, by transition-state theory with no tunnelling or recrossing. Every method takes r²SCAN+rVV10's prefactors, which treat the adatom alone, on a held slab, as a quantum harmonic oscillator. The prefactors haven't been checked against measurements, and an error of 0.1 eV in a barrier changes a rate 49-fold at 25 °C and 5.6-fold at 400 °C.", "hopping, in the easiest direction": {"prefactor": "6.2e13, 5.9e13, 5.7e13, 5.6e13 (from vibrations of 6.6, 6.7 and 6.7 THz at the site, and 1.5 and 3.6 THz across the saddle)", "r²SCAN+rVV10": "6.0e5, 2.3e7, 1.5e9, 1.6e10", "rev-vdW-DF2": "2.9e0, 1.3e3, 1.5e6, 7.0e7", "PBEsol": "1.3e-1, 1.1e2, 2.5e5, 1.8e7", "fastest_over_slowest": "4.6e6, 2.1e5, 6.2e3, 8.9e2"}}, "routes_in_r²SCAN+rVV10": {"barrier for hopping, in the easiest direction": "Routes of this height span the whole plane. On the corrected potential one of them has 4 moves, of 0.5, 1.9, 1.9 and 0.5 Å, and advances by (1.6, 2.8) Å."}, "sites_and_saddles_in_r²SCAN+rVV10": {"lowest site": {"place": "the site above W", "nearest_neighbours_A": "3 Se at 2.25, 1 W at 2.60", "height_over_the_clean_slab's_outermost_atom_A": 1.01, "most_displaced_atom_of_the_slab": "Se, by 0.19 Å", "adatom's_Hirshfeld_moment_muB": 2.35, "cell's_moment_muB": 2.0, "highest_filled_and_lowest_empty_level_at_the_sampled_k_points_from_the_vacuum_eV": {"r²SCAN+rVV10": [-4.3, -3.41], "HSE06+D3(BJ)": [-4.39, -3.15]}, "atoms_around_the_adatom_A": "Fe 0.00 0.00 0.00; Se -1.79 1.03 -0.91; Se 0.00 -2.06 -0.91; Se 1.79 1.03 -0.91; W 0.00 0.00 -2.60; Se 0.00 3.82 -1.00; Se -3.31 -1.91 -1.00; Se 3.31 -1.91 -1.00"}, "saddle of the hop": {"energy_over_the_lowest_site_eV": 0.474, "place": "0.5 Å from a hexagon's centre", "nearest_neighbours_A": "1 Se at 2.52, 1 Se at 2.53, 1 Se at 2.98", "height_over_the_clean_slab's_outermost_atom_A": 1.86, "most_displaced_atom_of_the_slab": "Se, by 0.02 Å", "adatom's_Bader_charge_e": 0.34, "adatom's_Hirshfeld_moment_muB": 3.58, "cell's_moment_muB": 4.0, "highest_filled_and_lowest_empty_level_at_the_sampled_k_points_from_the_vacuum_eV": {"r²SCAN+rVV10": [-3.99, -3.57], "HSE06+D3(BJ)": [-4.04, -3.24]}, "adatom's_rough_share_of_the_motion_along_the_path": 0.97, "atoms_around_the_adatom_A": "Fe 0.00 0.00 0.00; Se -1.63 -0.48 -1.85; Se 1.66 -0.48 -1.85; Se 0.01 2.34 -1.84; W 0.01 -1.45 -3.52; Se 0.01 -3.36 -1.85; W -1.64 1.41 -3.52; W 1.67 1.41 -3.52"}, "other site 1": {"energy_over_the_lowest_site_eV": 0.049, "place": "the site above W", "nearest_neighbours_A": "3 Se at 2.45, 1 W at 3.18", "height_over_the_clean_slab's_outermost_atom_A": 1.52, "most_displaced_atom_of_the_slab": "Se, by 0.04 Å", "adatom's_Bader_charge_e": 0.41, "adatom's_Hirshfeld_moment_muB": 3.44, "cell's_moment_muB": 4.0, "highest_filled_and_lowest_empty_level_at_the_sampled_k_points_from_the_vacuum_eV": {"r²SCAN+rVV10": [-4.17, -3.6]}, "atoms_around_the_adatom_A": "Fe 0.00 0.00 0.00; Se -1.68 0.97 -1.50; Se 1.68 0.97 -1.50; Se 0.00 -1.94 -1.50; W 0.00 0.00 -3.18; Se 0.00 3.82 -1.52; Se -3.31 -1.91 -1.52; Se 3.31 -1.91 -1.52"}, "other site 2": {"energy_over_the_lowest_site_eV": 0.421, "place": "a hexagon's centre", "nearest_neighbours_A": "3 Se at 2.58", "height_over_the_clean_slab's_outermost_atom_A": 1.76, "most_displaced_atom_of_the_slab": "Se, by 0.02 Å", "adatom's_Bader_charge_e": 0.38, "adatom's_Hirshfeld_moment_muB": 3.53, "cell's_moment_muB": 4.0, "highest_filled_and_lowest_empty_level_at_the_sampled_k_points_from_the_vacuum_eV": {"r²SCAN+rVV10": [-4.05, -3.57]}, "atoms_around_the_adatom_A": "Fe 0.00 0.00 0.00; Se -1.65 -0.95 -1.75; Se 1.65 -0.95 -1.75; Se 0.00 1.90 -1.75; W 0.00 -1.91 -3.43; W -1.65 0.96 -3.43; W 1.66 0.96 -3.43; Se 0.00 -3.81 -1.76; Se -3.30 1.91 -1.76; Se 3.30 1.91 -1.76"}}, "in_the_other_searches": {"rev-vdW-DF2": {"lowest site": {"place": "the site above W", "nearest_neighbours_A": "3 Se at 2.25, 1 W at 2.58", "size_of_the_adatom's_moment_muB": 2.1}, "saddle of the easiest hop": {"place": "0.5 Å from a hexagon's centre", "nearest_neighbours_A": "2 Se at 2.52", "size_of_the_adatom's_moment_muB": 3.5}}, "PBEsol": {"lowest site": {"place": "the site above W", "nearest_neighbours_A": "3 Se at 2.23, 1 W at 2.56", "size_of_the_adatom's_moment_muB": 2.05}, "saddle of the easiest hop": {"place": "0.6 Å from the site above W", "nearest_neighbours_A": "1 W at 2.14, 2 Se at 2.19", "size_of_the_adatom's_moment_muB": 1.69}}}, "clean_surface": {"band_edges_on_a_Γ_centred_3x3_mesh_from_the_vacuum_eV": {"r²SCAN+rVV10": [-5.35, -3.64], "HSE06+D3(BJ)": [-5.48, -3.44]}, "the_same_at_the_k_points_of_the_adatom's_runs,_which_can_miss_the_edges": {"r²SCAN+rVV10": [-5.51, -3.41], "HSE06+D3(BJ)": [-5.66, -3.18]}}, "free_atom": {"moment_muB": {"r²SCAN+rVV10": 4.0, "rev-vdW-DF2": 4.0, "PBEsol": 4.0, "HSE06+D3(BJ)": 4.0}}, "notes_on_the_results": {"doubts": ["In r²SCAN+rVV10, rev-vdW-DF2 and HSE06+D3(BJ) the spin differs between a site and its saddle. The barrier assumes that it changes freely, and a crossing of the two states elsewhere on the path could lie higher."]}, "run_times": ["r²SCAN+rVV10 scan of a sheet's lattice constant in the DFT code (3 atoms): 15 s on 8 vCPUs (AMD EPYC).", "r²SCAN+rVV10 relaxation of a clean slab (48 atoms): 190 s on 16 vCPUs (AMD EPYC).", "search for sites and paths on the learned potential PET-OMat-S v1.0.0 (49 atoms): 68 s on 8 vCPUs (AMD EPYC).", "r²SCAN+rVV10 single points that steer the search in the DFT code, 5 runs (49 atoms): 199 to 742 s each on 16 vCPUs (AMD EPYC, Intel Xeon).", "search for sites and paths on the learned potential PET-OMat-S v1.0.0, corrected to the DFT points so far, 13 runs (49 atoms): 58 to 536 s each on 8 vCPUs (AMD EPYC, Intel Xeon).", "r²SCAN+rVV10 points that settle a minimum, and its search for lower states, in the DFT code, 2 runs (49 atoms): 435 to 2,497 s each on 16 vCPUs (AMD EPYC, Intel Xeon).", "r²SCAN+rVV10 points that settle a saddle, and its search for lower states, in the DFT code (49 atoms): 4,617 s on 16 vCPUs (Intel Xeon).", "r²SCAN+rVV10 single point of a clean slab, with the search for lower states, in the DFT code (48 atoms): 222 s on 16 vCPUs (AMD EPYC 9R45).", "r²SCAN+rVV10 states of a free atom in the DFT code (1 atoms): 74 s on 8 vCPUs (AMD EPYC).", "r²SCAN+rVV10 single point of a clean slab, for its band edges, in the DFT code (48 atoms): 8 s on one H200.", "r²SCAN+rVV10 single points for the adatom's vibrations in the DFT code, 2 runs (49 atoms): 490 to 4,754 s each on 16 vCPUs (Intel Xeon, Intel Xeon 6975P-C).", "rev-vdW-DF2 scan of a sheet's lattice constant in the DFT code (3 atoms): 22 s on 8 vCPUs (AMD EPYC).", "rev-vdW-DF2 relaxation of a clean slab, 2 runs (48 atoms): 28 to 226 s each on 16 vCPUs (Intel Xeon).", "rev-vdW-DF2 single point of a clean slab, with the search for lower states, in the DFT code (48 atoms): 161 s on 16 vCPUs (Intel Xeon).", "rev-vdW-DF2 states of a free atom in the DFT code (1 atoms): 234 s on 8 vCPUs (AMD EPYC).", "rev-vdW-DF2 points that settle a minimum, and its search for lower states, in the DFT code (49 atoms): 192 s on 16 vCPUs (Intel Xeon).", "rev-vdW-DF2 points that settle a saddle, and its search for lower states, in the DFT code (49 atoms): 1,296 s on 16 vCPUs (Intel Xeon).", "PBEsol scan of a sheet's lattice constant in the DFT code (3 atoms): 18 s on 8 vCPUs (AMD EPYC).", "PBEsol relaxation of a clean slab, 2 runs (48 atoms): 20 to 72 s each on 16 vCPUs (AMD EPYC, Intel Xeon).", "PBEsol single point of a clean slab, with the search for lower states, in the DFT code (48 atoms): 121 s on 16 vCPUs (Intel Xeon).", "PBEsol states of a free atom in the DFT code (1 atoms): 20 s on 8 vCPUs (AMD EPYC).", "PBEsol points that settle a minimum, and its search for lower states, in the DFT code (49 atoms): 130 s on 16 vCPUs (AMD EPYC).", "PBEsol points that settle a saddle, and its search for lower states, in the DFT code (49 atoms): 323 s on 16 vCPUs (AMD EPYC).", "HSE06+D3(BJ) single point of a clean slab, with the search for lower states, in the DFT code (48 atoms): 1,375 s on 32 vCPUs (AMD EPYC 9755).", "HSE06+D3(BJ) states of a free atom in the DFT code (1 atoms): 105 s on 8 vCPUs (AMD EPYC 9755).", "HSE06+D3(BJ) single point of a clean slab, for its band edges, in the DFT code (48 atoms): 103 s on 32 vCPUs (AMD EPYC 9755).", "HSE06+D3(BJ) single points, with the search for lower states, in the DFT code, 2 runs (49 atoms): 104 to 111 s each on one H100.", "r²SCAN+rVV10 points that settle a minimum, and its search for lower states, in the DFT code (49 atoms): 26 s on one H100.", "rev-vdW-DF2 points that settle a minimum, and its search for lower states, in the DFT code, 5 runs (49 atoms): 40 to 128 s each on one H100.", "PBEsol points that settle a minimum, and its search for lower states, in the DFT code, 3 runs (49 atoms): 26 to 92 s each on one H100.", "r²SCAN+rVV10 single points for the adatom's vibrations in the DFT code (49 atoms): 25 s on one H100.", "rev-vdW-DF2 single points that steer the search in the DFT code, 4 runs (49 atoms): 16 to 32 s each on one H100.", "rev-vdW-DF2 points that settle a saddle, and its search for lower states, in the DFT code (49 atoms): 46 s on one H100.", "PBEsol single points that steer the search in the DFT code, 4 runs (49 atoms): 11 to 27 s each on one H100.", "PBEsol points that settle a saddle, and its search for lower states, in the DFT code, 2 runs (49 atoms): 38 to 39 s each on one H100."]}